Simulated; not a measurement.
{"formula": "Sc4PS3", "space_group": "I4/mmm", "property": "plasma frequency and Fermi velocity", "method": {"name": "r²SCAN", "program": "The DFT code and BoltzTraP2 26.3.1", "known_error": "In our tests on 28 metals, its plasma frequencies missed the measured ones by 13% in the median and were mostly too high, most of all in the magnets Fe and FeSn, at 1.7 and 2.6 times the measured."}, "notes": ["BoltzTraP2 interpolated the bands from 330 irreducible k-points. The sums over the Fermi surface are at 300 K, without spin–orbit coupling. The plasma frequency is Drude's, unscreened. All electrons are taken to have one mean free path λ, which isn't calculated. Correlations that make electrons heavier are left out."], "values": {"plasma_frequency_eV": 5.05, "rms_fermi_velocity_1e5_m_per_s": 6.65, "resistivity_times_mean_free_path_1e-16_ohm_m2": 13.5, "lowest_plasma_frequency_eV": 3.2, "highest_plasma_frequency_eV": 5.75, "resistivity_times_mean_free_path_along_best_axis_1e-16_ohm_m2": 10.5, "resistivity_times_mean_free_path_along_worst_axis_1e-16_ohm_m2": 31.3}, "structure": {"cell": {"a": 5.234, "c": 10.498}, "sites": [["Sc", "4c", 0, 0.5, 0], ["Sc", "4e", 0, 0, 0.2419], ["P", "2a", 0, 0, 0], ["S", "2b", 0, 0, 0.5], ["S", "4d", 0, 0.5, 0.25]], "relaxed_in": "r²SCAN", "starting_structure": "a calculated one from the Alexandria database"}, "ground_state": {"method": "r²SCAN", "program": "dft", "energy_above_hull_meV_per_atom": 0, "magnetic_order": "none"}, "notes_on_the_results": {"notes": ["The plasma frequency is 5.75 eV in the ab plane and 3.20 along c, with a root mean square of 5.05. On their own k-mesh, these sums have 0.40 states per eV and atom at the Fermi level.", "The resistivity times λ is 10.5 × 10⁻¹⁶ Ω m² in the ab plane and 31.3 along c, with a harmonic mean of 13.5."]}, "run_times": {"this_property": ["r²SCAN single point with band energies, 2 runs (8 atoms, 400 k-points): 11 s (bands at 66 k-points) and 17 s (bands at 153 k-points) on 4 vCPUs (AMD EPYC).", "r²SCAN single point with band energies, 3 runs (8 atoms, 400 k-points): from 8 s (bands at 330 k-points) to 19 s (bands at 320 k-points) on 16 vCPUs (AMD EPYC), summing to 37 s.", "BoltzTraP2, band interpolation and Boltzmann transport, 3 runs (8 atoms, 7 bands): from 8 s (330 irreducible k-points) to 9 s (153 irreducible k-points) on 4 vCPUs (AMD EPYC), summing to 26 s.", "Together these used 13 vCPU-minutes."]}}